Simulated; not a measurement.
{"formula": "Li2CdSiS4", "space_group": "Pmn2_1", "property": "point defect", "of": {"defect": "In on Cd's site"}, "method": {"name": "HSE06 supercell at one k-point, with the atoms held where r²SCAN left them after a search in PBEsol, and corrected for its size", "program": "VASP 6.6.1, with our DFT code for the band gap and the permittivities, and pydefect 0.10.1 for the correction"}, "notes": ["Charges from +1 to −1 were calculated, in a supercell of 64 atoms whose images lie 12.0 Å apart. There, at one mean-value k-point, away from Γ, VASP relaxed eleven defect structures with PBEsol, and then, with r²SCAN, the best at each charge that the defect held. A relaxation stops, often at its first step in the second functional, once it is predicted to gain under 4 meV more in the first or 8 meV in the second, and that gain is counted. One that runs out of steps may have up to 50 meV left. The size correction (after Kumagai and Oba) uses a static permittivity of 6.3 to 8.1 by axis.", "Only the nearest neighbours are listed, so longer bonds may be left out.", "The remaining notes are on the crystal's structure and ground state.", "The gap in r²SCAN is typically 20 to 30% too narrow, by our tests."], "caution": "Some of these results are doubtful; see the notes after them.", "values": {"host_band_gap_eV": 3.87, "stable_charges": [1, 0, -1], "transition_levels": [{"charges": "+1/0", "above_valence_band_eV": 2.89, "below_conduction_band_eV": 0.97}, {"charges": "0/-1", "above_valence_band_eV": 2.91, "below_conduction_band_eV": 0.96}]}, "structure": {"cell": {"a": 7.662, "b": 6.801, "c": 6.342}, "sites": [["Li", "4b", 0.2457, 0.1702, 0], ["Cd", "2a", 0, 0.3554, 0.4998], ["Si", "2a", 0, 0.6756, 1.0006], ["S", "2a", 0, 0.3761, 0.903], ["S", "2a", 0, 0.6947, 0.3361], ["S", "4b", 0.223, 0.8282, 0.8825]], "relaxed_in": "r²SCAN", "starting_structure": "a calculated one from the Open Quantum Materials Database"}, "ground_state": {"method": "r²SCAN", "program": "our DFT code", "energy_above_hull_meV_per_atom": 0, "magnetic_order": "none"}, "notes_on_the_results": {"notes": ["VASP then ran HSE06 on three of the defect's structures and on the perfect cell, with the atoms held. Those are the states that were stable in r²SCAN or might become so, and the hybrid hasn't tested any other charge. The valence-band top is the perfect cell's highest level, moved by r²SCAN's step from its k-point to the true top, and the gap of 3.9 eV is HSE06's by our DFT code.", "As the Fermi level rises through the gap, the defect's charge goes from +1 to 0, then −1. (+1/0) lies 2.89 eV above the valence-band top and 0.97 eV below the conduction-band bottom. (0/−1) lies 2.91 eV above the valence-band top and 0.96 eV below the conduction-band bottom.", "Counting from the valence-band top, the study from r²SCAN's energies, in the same gap, has (+1/0) at 2.84 eV; (0/−1) at 2.93 eV.", "At a charge of +1, it has 4 S at 2.47 to 2.52 Å, where Cd had 4 S at 2.53 to 2.57 Å. At a charge of 0, with one unpaired electron and 47% of the atoms' spin on one In, it has 4 S at 2.66 to 2.71 Å, where Cd had 4 S at 2.53 to 2.57 Å. At a charge of −1, it has 4 S at 2.89 to 3.03 Å, where Cd had 4 S at 2.53 to 2.57 Å, and lies 0.3 Å off the site, and one S atom has moved 0.8 Å away from the defect's site.", "The charge 0 is stable by only 0.01 eV, which is within this method's error, so it may not be stable at all. HSE06 often makes so wide a gap too narrow, by a few tenths of an eV or, in the widest, by over 2 eV, so levels may lie further from one edge or both than is given, and one just inside the true gap may be missed."], "on_the_method": {"known_error": "Twenty donors' levels were 0.13 eV from measured ones on average, but the eight deeper than 0.1 eV were 0.3 off and the worst 1.2."}}, "run_times": {"this_property": ["Our DFT code, r²SCAN single point (16 atoms, 36 k-points): 9 s on 4 vCPUs (AMD EPYC 9R45).", "Our DFT code, HSE06 single point with band energies (16 atoms, 3×3×3 k-mesh, bands at 2 k-points): 56 s on 16 vCPUs (AMD EPYC).", "Our DFT code, r²SCAN single point with band energies (16 atoms, 64 k-points, bands at 4 k-points): 23 s on 4 vCPUs (AMD EPYC).", "Our DFT code, r²SCAN DFPT Γ-point phonons, permittivity and Born charges with their ground state (16 atoms, 36 k-points, further k-points of its own for the field's response): 6 s on one H100 GPU.", "pydefect, finite-size charge corrections, 12 runs: 1 to 3 s each on 4 vCPUs (AMD EPYC), summing to 23 s.", "Its runs, timed or not, include those on the perfect crystal, and the semilocal search for the defect's structures."]}}